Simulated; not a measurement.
{"formula": "Ta4CN3", "space_group": "Pm-3m", "property": "dilute substitutional solute", "of": {"solute": "Sr", "on_the_site_of": "Ta"}, "method": {"name": "r²SCAN supercell, relaxed in a fixed cell and corrected for its strain", "program": "dft", "known_error": "In pure non-magnetic metals, plain r²SCAN missed 22 measured heats of solution by 0.13 eV on average and up to 0.5, 32 changes of volume by 0.6 Å³ and up to 3.8, with transition metals' the worst, and 18 bindings with a vacancy by 0.07 eV and up to 0.2, and all three heats at saturation were 0.3 to 0.7 eV too high; no compound was checked."}, "notes": ["One atom of Sr took the place of one of Ta in a supercell of 72 atoms that repeats every 9.9 Å, and the atoms were relaxed in the fixed cell. Each of two unlike sites was calculated.", "No site between the atoms was calculated. Each relaxation kept its starting symmetry, so a lower form with less would have been missed. Zero-point motion and the entropy of vibrations are left out.", "An element's sites are numbered in the order in which the structure lists them.", "The values leave out spin–orbit coupling."], "caution": "Some of these results are doubtful; see the notes after them.", "values": {"heat_of_solution_from_its_element_eV": null, "heat_of_solution_at_saturation_eV": null, "change_of_volume_Å3_per_solute_atom": null, "strongest_binding_with_a_neighbouring_vacancy_that_is_not_rare_at_that_chemical_potential_eV": null}, "structure": {"cell": {"a": 4.412}, "sites": [["Ta", "1a", 0, 0, 0], ["Ta", "3c", 0, 0.5, 0.5], ["C", "1b", 0.5, 0.5, 0.5], ["N", "3d", 0.5, 0, 0]], "relaxed_in": "r²SCAN", "starting_structure": "an ordered model of a disordered alloy, made by putting other elements into a structure from the Materials Project or the Crystallography Open Database and relaxing it with the learned potential PET-OMat"}, "ground_state": {"method": "r²SCAN", "program": "dft", "energy_above_hull_meV_per_atom": 284, "magnetic_order": "none"}, "notes_on_the_results": {"notes": ["With the Sr on Ta1, a check fails. The crystal itself has a lower form, into which the defect lets it relax. With the atom put back, the supercell of 72 atoms relaxes to 20 meV per atom under the crystal, or 1.45 eV in all. There Ta has moved furthest, by 0.34 Å, and to within 0.1 Å the space group is R-3. With a vacancy of Ta2 at 3.12 Å, a check fails. The crystal itself has a lower form, into which the defect lets it relax. With the atom put back, the supercell of 72 atoms relaxes to 42 meV per atom under the crystal, or 3.04 eV in all. There Ta has moved furthest, by 0.28 Å, and to within 0.1 Å the space group is R3m. The electrons or holes that it frees crowd the bands of so small a supercell, which can make its energy far too high. The crystal itself has a lower form, into which the defect lets it relax. With the atom put back, the supercell of 72 atoms relaxes to 17 meV per atom under the crystal, or 1.23 eV in all. There Ta has moved furthest, by 0.24 Å, and to within 0.1 Å the space group is P-1. So the numbers below are only as calculated, and none counts as a value.", "Its heat of solution on Ta1 is −1.36 eV, counted from fcc Sr (space group Fm-3m, ferromagnetic in r²SCAN, unlike the real metal; the moments lower it by about 8 meV per atom), so dissolving it gives off heat. That is for the growth of the host that favours the solute most, with a chemical potential, counted from the element at 0 K, of −1.38 eV for Ta, in equilibrium with elemental C and solid TaN from the Materials Project. It would be 0.45 eV on Ta2. At saturation the heat on Ta1 is 0.01 eV, with chemical potentials, counted from the elements at 0 K, of −1.01 eV for Sr and −1.02 eV for Ta, in equilibrium with solid TaC from the Materials Project and solid Sr₂TaN₃ from the Materials Project. With little or no cost even then, it may dissolve far beyond the dilute limit, or form a compound that isn't listed. The other elements' sites weren't calculated, and may be cheaper. The host lies 284 meV per atom above its competing phases, which set the chemical potentials. Its own atoms' are on average that much higher, and one element's may be several times that, which would shift the heats.", "Relaxing moves the nearest atoms: 6 N by 0.20 Å outwards on average. By the cell's stress and the host's bulk modulus, each atom of Sr would swell the crystal by 7.8 Å³, or 73% of a mean atom's volume. For the fixed cell's strain, 0.06 eV has been taken off its energy there. For so large a misfit, larger cells changed the heats by up to 0.2 eV in our tests. No moment was put on the solute.", "Its binding energy with a vacancy of Ta2 at 3.12 Å is −1.38 eV, so they repel. There the Sr, which is on Ta1, moves 0.15 Å towards the empty site. With other neighbours it is −2.34 eV for N at 2.21 Å. Each is counted from the solute and the vacancy in cells of their own, with every cell corrected for its strain. A lone vacancy takes −1.65 eV on Ta2 and −1.08 eV on N, in the growth for which the heat of solution is given. A kind that takes over 0.3 eV more than the cheapest is rare, and its binding doesn't count.", "With the Sr on Ta2, a check fails. The crystal itself has a lower form, into which the defect lets it relax. With the atom put back, the supercell of 72 atoms relaxes to 25 meV per atom under the crystal, or 1.80 eV in all. There Ta has moved furthest, by 0.23 Å, and to within 0.1 Å the space group is R-3. The electrons or holes that it frees crowd the bands of so small a supercell, which can make its energy far too high. With a vacancy of N at 2.21 Å, a check fails. The crystal itself has a lower form, into which the defect lets it relax. With the atom put back, the supercell of 72 atoms relaxes to 42 meV per atom under the crystal, or 3.04 eV in all. There Ta has moved furthest, by 0.28 Å, and to within 0.1 Å the space group is R3m. The electrons or holes that it frees crowd the bands of so small a supercell, which can make its energy far too high. That bears on no value, but does on any figure above for that site or pair."]}, "run_times": {"this_property": ["Choice of a supercell: 3 s on 16 vCPUs (AMD EPYC).", "r²SCAN single point, 3 runs (8 atoms, 1,458 k-points): 8 to 11 s each on 4 vCPUs (AMD EPYC), summing to 29 s.", "r²SCAN single point, 18 runs: from 35 s (72 atoms, 3×3×3 k-mesh, spin-polarised) to 4.5 min (71 atoms, 162 k-points) on 16 vCPUs (AMD EPYC), summing to 41 min.", "r²SCAN relaxation in a fixed cell, 12 runs (3×3×3 k-mesh): from 37 s (72 atoms, 9 steps) to 4.5 min (71 atoms, 17 steps) on 16 vCPUs (AMD EPYC), summing to 20 min.", "Together these used 16 vCPU-hours.", "Its runs, timed or not, include those on the perfect crystal, but not any shared ones behind its elements' energies and its competing phases."]}}